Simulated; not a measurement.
{"formula": "Al2B24C", "space_group": "Pnn2", "property": "relaxed structure and formation energy", "method": {"name": "r²SCAN", "program": "dft", "known_error": "On alloys and other crystals with few anions or none in our tests, it missed measured formation enthalpies by 0.05 eV per atom and volumes by 1.5% on average."}, "notes": ["A learned potential took the relaxation's first steps, and DFT finished it. No distortion of lower symmetry was looked for, except any that an order of spins or orbitals brings, so the crystal may be unstable against one.", "The hull is built from a list of measured and predicted phases of these elements, in the same method. Most of those were relaxed by a learned potential and then loosely by DFT, which in a few left the potential's cell as it was.", "The states at the Fermi level are averaged over about 0.1 eV.", "A label such as Al1 counts that element's sites, in the structure's order.", "The formation energy is relative to fcc Al, α-rhombohedral B and graphite."], "values": {"formation_energy_eV_per_atom": 0.002, "energy_above_hull_meV_per_atom": 57, "cohesive_energy_eV_per_atom": 6.05, "band_gap_eV": 0.0, "states_at_fermi_level_per_eV_per_atom": 0.16, "unenhanced_sommerfeld_coefficient_mJ_per_K2_per_mol_of_atoms": 0.38, "density_g_per_cm3": 2.69, "volume_Å3_per_atom": 7.45, "magnetic_order": "none", "dimensions_of_bonding": 3, "is_polar": true, "nearest_neighbours_Å": {"B–C": 1.64, "B–B": 1.67, "Al–B": 2.08, "Al–C": 2.17}, "neighbours": {"Al1": "1 C at 2.17 Å and 10 B at 2.21 to 2.28 Å [2 more B at 2.70 Å]", "Al2": "8 B (4 at 2.08, 2 at 2.42 and 2 at 2.48 Å) [4 more B at 2.68 to 2.74 Å]", "B1, B3, B9 and B10": "6 B at 1.74 to 1.88 Å and 1 Al at 2.21 to 2.28 Å", "B2 and B7": "6 B at 1.78 to 1.95 Å and 1 Al at 2.42 to 2.48 Å", "B4 and B8": "6 B (5 at 1.74 to 1.84 and 1 at 2.07 Å) and 1 Al at 2.08 Å", "B5": "1 C at 1.68 Å, 5 B at 1.74 to 1.87 Å and 1 Al at 2.27 Å", "B6": "1 C at 1.64 Å and 5 B at 1.75 to 1.86 Å", "B11 and B12": "6 B at 1.67 to 1.87 Å", "C": "4 B (2 at 1.64 and 2 at 1.68 Å) and 1 Al at 2.17 Å"}, "lowest_mixture_of_other_formulas": [{"formula": "Al3B28", "space_group": "P1", "share_of_atoms": 0.722, "formation_energy_eV_per_atom": -0.039, "structure_is_by_analogy": true}, {"formula": "B13C2", "space_group": "R-3m", "share_of_atoms": 0.215, "formation_energy_eV_per_atom": -0.092, "structure_is_from": "the Materials Project"}, {"formula": "AlB12C2", "space_group": "Cm", "share_of_atoms": 0.063, "formation_energy_eV_per_atom": -0.107, "structure_is_by_analogy": true}], "energy_above_that_mixture_meV_per_atom": 57}, "structure": {"cell": {"a": 8.886, "b": 8.892, "c": 5.089}, "sites": [["Al", "2a", 0, 0, 0], ["Al", "2b", 0, 0.5, 0.3152], ["B", "4c", 0.0813, 0.2381, 0.9752], ["B", "4c", 0.0818, 0.3287, 0.6557], ["B", "4c", 0.0872, 0.7791, 0.1463], ["B", "4c", 0.0927, 0.6942, 0.4734], ["B", "4c", 0.12, 0.1327, 0.6816], ["B", "4c", 0.1253, 0.8871, 0.4401], ["B", "4c", 0.1749, 0.4234, 0.9602], ["B", "4c", 0.1886, 0.5981, 0.1441], ["B", "4c", 0.2287, 0.0954, 0.9739], ["B", "4c", 0.2311, 0.9264, 0.1455], ["B", "4c", 0.2416, 0.2554, 0.4732], ["B", "4c", 0.249, 0.766, 0.6458], ["C", "2a", 0, 0, 0.5728]], "relaxed_in": "r²SCAN", "before_relaxation": {"source": "a guess, made by putting other elements into another crystal's structure, and relaxing or resizing it with learned potentials", "space_group": "Pc", "cell": {"a": 5.117, "b": 8.87, "c": 10.213, "beta": 119.79}, "sites": [["Al", "2a", 0, 0.2298, 0], ["Al", "2a", 0.2969, 0.253, 0.4787], ["B", "2a", 0.0581, 0.0265, 0.3911], ["B", "2a", 0.0598, 0.0002, 0.7208], ["B", "2a", 0.0907, 0.342, 0.2465], ["B", "2a", 0.1523, 0.333, 0.8016], ["B", "2a", 0.2337, 0.4734, 0.5628], ["B", "2a", 0.2384, 0.487, 0.3941], ["B", "2a", 0.3386, 0.3506, 0.1638], ["B", "2a", 0.3749, 0.3273, 0.708], ["B", "2a", 0.3977, 0.0123, 0.2301], ["B", "2a", 0.3999, 0.0144, 0.5597], ["B", "2a", 0.4906, 0.3817, 0.3551], ["B", "2a", 0.5084, 0.1674, 0.1543], ["B", "2a", 0.5453, 0.1587, 0.7065], ["B", "2a", 0.5511, 0.4215, 0.8902], ["B", "2a", 0.579, 0.4974, 0.7348], ["B", "2a", 0.7207, 0.0746, 0.0649], ["B", "2a", 0.7216, 0.0588, 0.8823], ["B", "2a", 0.7278, 0.1342, 0.3535], ["B", "2a", 0.735, 0.1221, 0.6013], ["B", "2a", 0.8951, 0.488, 0.7231], ["B", "2a", 0.9142, 0.4384, 0.0673], ["B", "2a", 0.9156, 0.1731, 0.2465], ["B", "2a", 0.9572, 0.1558, 0.7941], ["B", "2a", 0.9776, 0.3678, 0.6012], ["C", "2a", 0.7212, 0.2511, 0.4776]]}}, "notes_on_the_results": {"notes": ["The crystal's relaxation began in space group Pc with 54 atoms in the primitive cell, and ended within 0.03 Å of the higher symmetry of space group Pnn2.", "Another structure of this formula, one built by analogy with a form of Mg₂B₂₄C, in space group Pc, is level with the crystal, and has nearly the same volume.", "No moments survive from a start with parallel spins.", "Its Fermi level lies about 0.7 eV above a gap of about 2.3 eV, with 4 electrons between them for every 54 atoms."]}, "run_times": {"relaxation_and_ground_state": ["The learned potential PET-MAD, first guess at the structure, which DFT may not use (54 atoms): 10 s on 4 vCPUs (Intel Xeon).", "r²SCAN single point, 3 runs (54 atoms): from 12 s (90 k-points, light settings) to 48 s (90 k-points, spin-polarised, light settings) on 16 vCPUs (AMD EPYC), summing to 87 s.", "r²SCAN relaxation, 3 runs (54 atoms): from 74 s (90 k-points, 5 steps) to 5.3 min (224 k-points, 6 steps) on 16 vCPUs, summing to 9.1 min.", "r²SCAN single point with band energies (54 atoms, 128 k-points, bands at 175 k-points): 2.2 min on 16 vCPUs (Intel Xeon).", "Together these used 3.4 vCPU-hours."]}}